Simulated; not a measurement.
{"formula": "Sr3Ni2Ge4", "space_group": "C2/m", "property": "orbital make-up of the electronic states", "method": {"name": "r²SCAN, with Löwdin's projections of the states", "program": "our DFT code", "known_error": "In our tests on 61 crystals, our DFT code and VASP agreed within 0.05 eV on a centre and 1 point on a share nine times in ten, but another choice of orbitals often changes a share by 10 to 60% of itself, and typically moves a centre by 0.1 eV, or by 0.3 for an early metal's d and 0.7 for a metal's p."}, "notes": ["Our DFT code projects the states on free atoms' orbitals, made orthogonal by Löwdin's method, and our own script averages over energy, so counts and shares are approximate.", "A shell's centre is the mean energy of the middle 80% of its filled states, over all its element's atoms, and its marks are the means around their 10% and 90% points. Its count includes its share of the bonds, so a formally empty shell has one too.", "Energies are from the Fermi level, and states are counted down to −12 eV, or −17 for Ge 4s and Ge 4p. A shell may have gaps between its marks, so its centre is a mean and needn't be a level. Weight in a distant band can pull a mark far out, and the centre too.", "Densities of states are of both spins, and are converged to about 5%, except beside narrow peaks and in dips. Those at the Fermi level are averaged over about 0.1 eV, so beside a steep edge they take in its tail.", "The rest of the states lies in shells that aren't named, such as most elements' outer s, or in no orbital, as between the atoms. Most metals' empty p shells aren't projected on, so their neighbours' counts and shares take in part of that weight.", "The empty d shell of Sr is projected on for the shares, and not for the counts.", "The d shell of Sr is wide enough to take in part of the neighbours' states, so its weight at the Fermi level can be too high."], "values": {"filled_shells": {"Ni 3d": {"electrons_per_atom": 9.0, "centre_eV": -1.66, "lower_mark_eV": -2.7, "upper_mark_eV": -0.8}, "Ge 4s": {"electrons_per_atom": 1.5, "centre_eV": -8.48, "lower_mark_eV": -10.4, "upper_mark_eV": -4.5}, "Ge 4p": {"electrons_per_atom": 3.4, "centre_eV": -2.42, "lower_mark_eV": -5.4, "upper_mark_eV": -0.5}}, "states_at_the_fermi_level_per_eV_per_atom": 0.38, "mean_states_per_eV_per_atom_in_ranges_from_the_fermi_level": {"−1.5 to 0 eV": 0.99, "−0.3 to 0 eV": 0.47, "0 to 0.3 eV": 0.44, "0 to 1.5 eV": 0.39}, "shares_at_the_fermi_level_percent": {"Ge 4p": 38, "Ni 3d": 30, "Sr 4d": 23, "Ge 4s": 3, "the rest": 6}, "states_at_the_fermi_level_per_eV_per_atom_of_its_element": {"Sr 4d": 0.26, "Ni 3d": 0.51, "Ge 4s": 0.026, "Ge 4p": 0.33}}, "structure": {"cell": {"a": 11.949, "b": 4.031, "c": 8.701, "beta": 95.05}, "sites": [["Sr", "2a", 0, 0, 0], ["Sr", "4i", 0.3347, 0, 0.3378], ["Ni", "4i", 0.3904, 0, 0.7213], ["Ge", "4i", 0.058, 0, 0.3811], ["Ge", "4i", 0.2833, 0, 0.9307]], "relaxed_in": "r²SCAN", "starting_structure": "a calculated one from the Alexandria database"}, "ground_state": {"method": "r²SCAN", "program": "our DFT code", "energy_above_hull_meV_per_atom": 30, "magnetic_order": "none"}, "notes_on_the_results": {"notes": ["Within 1.5 eV of the Fermi level the density of states, per eV and atom and averaged over about 0.1 eV, is highest (2.80) at −1.45 eV. It stays above half of that from −1.68 to −1.27 eV, which reaches beyond those 1.5 eV. Within 1.5 eV of the Fermi level it is lowest (0.24) at +0.90 eV."]}, "run_times": {"this_property": ["Our DFT code, r²SCAN single point with density of states, 2 runs (9 atoms, 324 k-points, 2,312-point k-mesh for the density of states): 88 to 90 s each on 16 vCPUs (Intel Xeon).", "Of these, the runs added for the analysis of the shells (methods run: r²SCAN) used 23 vCPU-minutes.", "Of these, the runs added for the analysis of the Fermi level (methods run: r²SCAN) used 24 vCPU-minutes.", "A calculation may also rest on runs that weren't added for it."]}}